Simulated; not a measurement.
{"formula": "Mg(OH)2", "space_group": "P-3m1", "property": "Seebeck coefficient against doping and temperature", "of": {"carriers": "holes"}, "method": {"name": "Boltzmann equation at a constant relaxation time, on r²SCAN's bands with spin–orbit coupling and without rVV10", "program": "The DFT code and BoltzTraP2 26.3.1", "known_error": "In our only tests with gaps over 1 eV in r²SCAN, on three oxides and TiCoSb, whose gaps reach 2.2 eV, it fell short of all 14 measured coefficients, typically by a third."}, "notes": ["BoltzTraP2 interpolated the bands from 165 k-points that symmetry leaves distinct, and misses further points near the edges by about 1 meV.", "Each mass is that of one parabolic band with as many holes and the same conductivity or Seebeck coefficient.", "The values without an axis are for grains of all orientations side by side.", "While one sign of carrier conducts, the coefficient depends on how the relaxation time changes with energy, and not on its length. The second set of values has scattering in proportion to the density of states, which in doped crystals missed measurements by more, nearly always falling short, and sometimes had the wrong sign.", "Doping only moves the Fermi level in the static crystal's bands, which is crude at 10²¹ per cm³. Phonon drag and polarons are left out, and whether the crystal can be so doped or so heated isn't calculated.", "The remaining notes are on the crystal's structure and ground state.", "The gap in r²SCAN+rVV10 is typically 20 to 30% too narrow, by our tests."], "caution": "Some of these results are doubtful; see the notes after them.", "values": {"net_doping_per_cm3": [1e+18, 1e+19, 1e+20, 1e+21], "seebeck_coefficient_microvolt_per_K": {"300 K": [754, 556, 359, 171], "600 K": [841, 643, 445, 251], "900 K": [888, 690, 492, 295]}, "seebeck_coefficient_with_scattering_by_density_of_states_microvolt_per_K": {"300 K": [682, 484, 295, 134], "600 K": [789, 591, 394, 206], "900 K": [845, 646, 448, 255]}, "seebeck_coefficient_by_axis_microvolt_per_K": {"a": {"300 K": [759, 561, 364, 176], "600 K": [848, 650, 452, 257], "900 K": [894, 696, 498, 301]}, "c": {"300 K": [741, 543, 346, 159], "600 K": [823, 624, 426, 232], "900 K": [869, 670, 472, 276]}}, "conductivity_over_relaxation_time_1e18_per_ohm_m_s": {"300 K": [0.0065, 0.065, 0.65, 6.9], "600 K": [0.007, 0.07, 0.7, 7.1], "900 K": [0.0072, 0.072, 0.72, 7.2]}, "conductivity_over_relaxation_time_by_axis_1e18_per_ohm_m_s": {"a": {"300 K": [0.0069, 0.069, 0.69, 7.5], "600 K": [0.0078, 0.078, 0.79, 8.1], "900 K": [0.0082, 0.082, 0.82, 8.3]}, "c": {"300 K": [0.0056, 0.056, 0.56, 5.6], "600 K": [0.0054, 0.054, 0.54, 5.3], "900 K": [0.005, 0.05, 0.5, 4.9]}}, "fermi_level_below_the_valence_band_top_eV": {"300 K": [-0.15, -0.09, -0.03, 0.05], "600 K": [-0.36, -0.24, -0.12, 0.01], "900 K": [-0.6, -0.42, -0.24, -0.05]}, "conductivity_mass_in_electron_masses": {"300 K": [4.4, 4.4, 4.3, 4.1], "600 K": [4.0, 4.0, 4.0, 3.9], "900 K": [3.9, 3.9, 3.9, 3.9]}, "seebeck_mass_in_electron_masses": {"300 K": [7.5, 7.5, 7.6, 7.4], "600 K": [7.4, 7.4, 7.4, 7.4], "900 K": [7.1, 7.1, 7.1, 7.1]}, "highest_power_factor_over_relaxation_time_1e10_W_per_m_K2_s": {"300 K": 20, "600 K": 45, "900 K": 63}, "doping_at_that_power_factor_per_cm3": {"300 K": 1e+21, "600 K": 1e+21, "900 K": 1e+21}, "seebeck_coefficient_at_that_power_factor_microvolt_per_K": {"300 K": 171, "600 K": 251, "900 K": 295}, "gap_of_these_bands_eV": 5.31}, "structure": {"cell": {"a": 3.134, "c": 4.612}, "sites": [["Mg", "1a", 0, 0, 0], ["O", "2d", "1/3", "2/3", 0.2249], ["H", "2d", "1/3", "2/3", 0.4333]], "relaxed_in": "r²SCAN+rVV10", "starting_structure": "a measured one from the Crystallography Open Database"}, "ground_state": {"method": "r²SCAN+rVV10", "program": "dft", "energy_above_hull_meV_per_atom": 0, "magnetic_order": "none"}, "notes_on_the_results": {"notes": ["The bands have a gap of 5.31 eV, against a gap of 5.32 eV without spin–orbit coupling.", "Within 0.3 eV of their top, the valence bands have maxima at Γ (one valley) and at Γ (one valley, 0.03 eV lower).", "The highest power factor is sought among the dopings of 10¹⁷ to 10²¹ per cm³ that give the coefficient the carriers' own sign, and leave the Fermi level within 0.5 eV of the gap. At 300, 600 and 900 K it is still rising at one of those limits.", "The remaining notes are on the crystal's structure and ground state.", "Learned potentials relaxed some other structures of this formula and put them higher, and DFT didn't calculate them, so one may still be lower."]}, "run_times": {"this_property": ["r²SCAN single point, 2 runs (5 atoms): 4 s (288 k-points) and 5 s (1,176 k-points) on 4 vCPUs (AMD EPYC).", "r²SCAN single point with band energies, 2 runs (5 atoms, 288 k-points): 3 s (bands at 4 k-points) and 5 s (bands at 192 k-points) on 4 vCPUs (AMD EPYC).", "r²SCAN+SOC single point with band energies, 3 runs (5 atoms, 288 k-points): from 7 s (bands at 6 k-points) to 9 s (bands at 56 k-points) on 4 vCPUs, summing to 24 s.", "BoltzTraP2, band interpolation and Boltzmann transport (5 atoms, 5 bands, 165 irreducible k-points): 9 s on 4 vCPUs (AMD EPYC).", "BoltzTraP2, band interpolation and search for valleys (5 atoms, 5 bands, 165 irreducible k-points): 5 s on 4 vCPUs (AMD EPYC).", "Together these used 3.7 vCPU-minutes."]}}